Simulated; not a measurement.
{"formula": "YSb2", "space_group": "Pnma", "property": "Bader charges", "method": {"name": "r²SCAN+rVV10, with Bader's analysis of the density", "program": "our DFT code", "known_error": "In our tests on over 100 crystals, our DFT code's and VASP's mean charges of an element differed by 0.01 e in the median, and by about 0.3 e at most, in perchlorates, where our DFT code's match a calculation with all the electrons."}, "notes": ["Sites are numbered by element in the order of the structure's list, and are given only where an element's atoms differ by 0.05 e or more.", "A Bader charge is not an oxidation state: in a salt it's usually smaller, and in an alloy it also counts how the atoms share the space.", "Our own script averages the atoms' charges, and gives any maximum of the density on a bond between two like atoms of a non-metal or metalloid to those atoms.", "Electrons between the atoms, as in an electride, count as an atom's unless the density has a maximum there.", "The values leave out spin–orbit coupling."], "structure": {"cell": {"a": 7.545, "b": 4.098, "c": 10.587}, "sites": [["Y", "4c", 0.2199, 0.25, 0.1518], ["Sb", "4c", 0.1031, 0.25, 0.84], ["Sb", "4c", 0.1283, 0.25, 0.4482]], "relaxed_in": "r²SCAN+rVV10", "starting_structure": "a calculated one from the Alexandria database"}, "values": {"mean_charges_e": {"Y": 1.65, "Sb": -0.82}, "charges_of_unlike_sites_e": {"Sb1": -1.04, "Sb2": -0.61}, "mean_basin_volumes_Å3": {"Y": 16.5, "Sb": 32.7}}, "ground_state": {"method": "r²SCAN+rVV10", "program": "our DFT code", "energy_above_hull_meV_per_atom": 59, "magnetic_order": "none"}, "notes_on_the_results": {"notes": ["The remaining notes are on the crystal's structure and ground state.", "Another structure of this formula, one built by analogy with a form of TbSb₂, in space group Cmce, lies 13 meV per atom below the crystal."]}, "run_times": {"this_property": ["Our DFT code, r²SCAN+rVV10 single point with Bader charges (12 atoms, 270 k-points): 17 s on 16 vCPUs (Intel Xeon)."]}}